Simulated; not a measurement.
{"formula": "CrZrSbO6", "space_group": "P4_2nm", "property": "magnetocrystalline anisotropy and orbital moments", "method": {"name": "r²SCAN with spin–orbit coupling, in the projected form, by second variation, without the spins' canting", "program": "dft", "known_error": "On insulators with first-row d³ or high-spin d⁵ ions in our tests, it missed the measured anisotropy by up to 0.35 meV per magnetic atom. On eight of those in the DFT code, second variation missed by up to 0.13 meV, which was half of that crystal's measured value, and gave the wrong sign for one with a tiny anisotropy. r²SCAN has no unique form for spins that can tilt. On 60 random magnets with small cells, in the DFT code but with older PAW data and coarser k-meshes, the spin–orbit part in its multicollinear form, which we trust less, differed from the projected form's by a median of 21%, and had the other sign for 6."}, "notes": ["Spin–orbit coupling is added to the collinear state by second variation. In r²SCAN the spin moments within atomic spheres are Cr ±2.43 μB. This calculation leaves out the U, so its moments and gap differ from the ground state's. Without spin–orbit coupling, and on a rough k-mesh, the gap is about 2.5 eV.", "The anisotropy is for 0 K, and includes the dipolar energy. We haven't tested the orbital moments against measurements.", "The remaining notes are on the crystal's structure and ground state.", "In our tests on oxides, the gap in r²SCAN with a U missed measured ones by 0.5 eV on average, and was about as often too wide as too narrow.", "r²SCAN+U can choose the wrong magnetic order, or give one to a crystal that really has none."], "caution": "Some of these results are doubtful; see the notes after them.", "values": {"anisotropy_constant_MJ_per_m3": -0.059, "anisotropy_energy_meV_per_magnetic_atom": -0.038, "easy_plane_at_right_angles_to": "c", "direction_is_clear_of_the_known_error": false, "orbital_moments_μB": {"spins along c": {"Cr": -0.025}, "spins along a": {"Cr": -0.027}}}, "structure": {"cell": {"a": 4.709, "c": 9.357}, "sites": [["Cr", "2a", 0, 0, 0], ["Zr", "2a", 0, 0, 0.3304], ["Sb", "2a", 0, 0, 0.6658], ["O", "4c", 0.186, 0.186, 0.832], ["O", "4c", 0.1981, 0.1981, 0.5068], ["O", "4c", 0.2007, 0.2007, 0.1618]], "relaxed_in": "r²SCAN+U (U = 1 eV on Cr)", "starting_structure": "a calculated one from the Alexandria database"}, "ground_state": {"method": "r²SCAN+U", "program": "dft", "energy_above_hull_meV_per_atom": 43, "magnetic_order": "antiferromagnetic"}, "notes_on_the_results": {"notes": ["In the calculated order, spins are opposed in all of the Cr–Cr pairs at 4.71 Å and in half at 5.74 Å. The real crystal's pattern can be another.", "The spins come out lying in the plane at right angles to c. Along c they cost 0.0380 meV per magnetic atom more, so K = −0.059 MJ/m³. K is less than semilocal functionals usually miss by in an insulator, so which direction is easier isn't settled.", "In meV per magnetic atom, the energy along a less that along c is made of −0.048 from spin–orbit coupling in second variation and +0.010 from the dipolar fields between the atoms (without a sample's shape). Half the change in each element's spin–orbit energy is Cr −0.042, Zr −0.002, Sb −0.002, O −0.002. That splits what two elements cause together equally between them, and would add up to the first part if second order were exact.", "Orbital moments are means over a site's atoms, projected on orthogonalised (Löwdin) atomic orbitals, in second variation, and positive where parallel to the atom's spin.", "The dipolar part is summed over the spin density of the run without spin–orbit coupling. It leaves out each atom's field on itself, taking an atom to be all the points that lie nearest to it. With touching spheres as the atoms, it would be +0.005 meV per magnetic atom, in place of +0.010.", "In its projected form, r²SCAN sees the spin density only along the direction that is being tested, so a tilt of the spins away from that direction has no exchange field. Symmetry lets the spins cant when they lie along some of these directions. The projected form leaves out the energy of that canting, which can exceed the whole anisotropy, and reverse its sign. Second variation in the multicollinear form, which includes canting but can also give an ion a false anisotropy, above all one of spin ½, would make the whole energy along a less that along c −0.0390 meV per magnetic atom, in place of −0.0380.", "The finest k-mesh has 256 points, with a smearing of 0.05 eV. The directions are compared by their free energies at that smearing. The PAW data and the cutoff, of 594 eV, are the defaults of the DFT code."]}, "run_times": {"this_property": ["r²SCAN single point (36 atoms, 32 k-points, spin-polarised): 44 s on 8 vCPUs (Intel Xeon).", "NumPy and SciPy, dipolar sum over the spin density: 36 s on 8 vCPUs (Intel Xeon).", "r²SCAN single point with force-theorem magnetic anisotropy, continued from the converged state, 3 runs (36 atoms, 32 k-points, spin-polarised): from 2.2 min to 6.6 min (256-point k-mesh for the non-self-consistent bands) on 8 vCPUs (Intel Xeon), summing to 15 min.", "Together these used 2.2 vCPU-hours."]}}